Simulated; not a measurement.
{"material": "amorphous Sc₀.₈Y₀.₂O₁.₅ on InGaAs₂", "family": "amorphous insulators on silicon, germanium and other cubic channels", "design": {"channel": "InGaAs2", "host": "Sc", "guest": "Y", "share": 0.2, "nitrogen": 0}, "what": "one cell of amorphous Sc₀.₈Y₀.₂O₁.₅", "formula": "Sc32Y8O60", "method": "Quenched from the melt with the learned potential PET-MAD, which also gave the vibrations, and relaxed with its cell in r²SCAN (our DFT code). The gap with vibrations is from one snapshot, so its difference from the gap at rest is noisy. A gap is at Γ. It passes over one filled level for every 20 anions, and up to as many empty ones that are spread over fewer than ten atoms. Our DFT code is version 0.2.0, and VASP is version 6.6.1, in our patched build r10. PET-MAD gives forces in two ways, as the gradient of its energy and by a quicker direct prediction, which needn't agree with it. This cell was quenched with the gradient, and the glasses in the method's own check against measurements with the direct forces. The optical permittivity is from r²SCAN in VASP.", "check_against_measurements": {"summary": "This method failed its check, against internal photoemission from one group on 12 channels and photoemission from seven groups on silicon. Between channels, a change in the insulator's conduction edge over the channel's valence edge was 0.68 eV off (root mean square), where 0.5 was allowed and predicting no change gives 0.70. A change of insulator was 0.69 eV off for electrons, against 0.64, and 0.87 for holes, against 0.92. Without silica, both were about twice as far off as predicting no change. Against internal photoemission, the conduction edges of insulators other than silica lay 0.5 eV too low on silicon, on average, and 0.5 eV too high on germanium. Barriers for holes were 0.7 eV too high on average, and Al₂O₃'s and HfO₂'s on silicon 0.9 to 2.3 eV too high. Nine of the alloy channels weren't compared, SiGe among them. The channel's gap, which the barrier for electrons subtracts, is unchecked, as are the density, the permittivity and the bonds.", "properties": {}}, "caveats": ["By our own rule, a cell is partly crystallised if its cations' strongest Bragg peak is over half a perfect crystal's. Glassy ones have 0.15 to 0.4 of it, and some lie between.", "The hybrid's gaps of these glasses can miss those of real films by about 2 eV either way. Silica's is 9.9 eV against a measured 8.9 (Afanas'ev and Stesmans, 2000)."], "quench_ps": 13.8, "partly_crystallised": false, "density_g_cm3": 3.939, "optical_permittivity_zz": 4.044, "gap_ev": {"r2scan": 4.322, "hse06": 5.443, "dielectric_dependent_pbe0": 6.168, "dielectric_dependent_pbe0_with_vibrations": 5.9}, "cations": {"Sc": {"anions_around": 5.719, "median_bond_angstrom": 2.085}, "Y": {"anions_around": 6.75, "median_bond_angstrom": 2.339}}, "largest_force_left_ev_angstrom": 0.039, "structure_from_learned_potential": {"lattice_angstrom": [[10.956, 0.0, 0.0], [0.0, 10.956, 0.0], [0.0, 0.0, 10.956]], "sites_fractional": [["O", 0.6327, 0.9606, 0.8373], ["Sc", 0.9272, 0.2563, 0.2372], ["Sc", 0.6885, 0.0871, 0.2298], ["Sc", 0.3272, 0.5692, 0.3516], ["O", 0.253, 0.1659, 0.3911], ["O", 0.897, 0.4958, 0.4851], ["O", 0.0823, 0.057, 0.9644], ["Sc", 0.8862, 0.0989, 0.4982], ["Sc", 0.3665, 0.8218, 0.5017], ["Y", 0.5726, 0.7567, 0.823], ["O", 0.0814, 0.3571, 0.1776], ["O", 0.99, 0.1771, 0.6186], ["Sc", 0.1732, 0.4517, 0.8162], ["Sc", 0.0035, 0.3596, 0.5514], ["O", 0.6061, 0.1617, 0.083], ["O", 0.7415, 0.3736, 0.903], ["O", 0.0052, 0.2543, 0.4006], ["O", 0.3115, 0.9569, 0.3994], ["Sc", 0.3499, 0.6132, 0.6838], ["O", 0.2386, 0.8768, 0.6399], ["Sc", 0.0623, 0.5961, 0.4128], ["Sc", 0.6551, 0.3019, 0.4327], ["O", 0.6048, 0.9308, 0.2056], ["O", 0.1722, 0.0947, 0.7457], ["O", 0.8403, 0.1262, 0.1224], ["Y", 0.4026, 0.5592, 0.9769], ["O", 0.3829, 0.1443, 0.6167], ["Y", 0.5026, 0.0005, 0.0121], ["O", 0.1716, 0.6073, 0.7097], ["Sc", 0.9771, 0.987, 0.1018], ["O", 0.5267, 0.9665, 0.5224], ["O", 0.6343, 0.4691, 0.3773], ["Sc", 0.1834, 0.32, 0.3315], ["O", 0.7668, 0.9988, 0.6008], ["O", 0.57, 0.8029, 0.0224], ["O", 0.7824, 0.185, 0.3625], ["O", 0.3664, 0.6502, 0.1519], ["Sc", 0.6642, 0.8488, 0.5513], ["O", 0.6768, 0.6591, 0.1947], ["O", 0.2192, 0.6966, 0.4693], ["O", 0.1562, 0.5964, 0.2474], ["Y", 0.5862, 0.0943, 0.6876], ["Sc", 0.9653, 0.8388, 0.3475], ["O", 0.9386, 0.6576, 0.2751], ["Y", 0.5848, 0.4006, 0.7695], ["O", 0.1461, 0.44, 0.4662], ["Sc", 0.4484, 0.2841, 0.181], ["O", 0.3762, 0.7129, 0.8448], ["O", 0.9581, 0.2813, 0.9656], ["Sc", 0.9748, 0.713, 0.9082], ["O", 0.099, 0.8847, 0.226], ["O", 0.5063, 0.4154, 0.0762], ["Sc", 0.9133, 0.449, 0.8797], ["O", 0.6468, 0.2663, 0.6049], ["O", 0.3652, 0.0196, 0.8777], ["O", 0.0871, 0.5219, 0.9592], ["O", 0.3441, 0.8987, 0.1472], ["O", 0.8713, 0.5871, 0.0136], ["O", 0.5388, 0.195, 0.3301], ["Sc", 0.3363, 0.1802, 0.7981], ["O", 0.9173, 0.5987, 0.7692], ["O", 0.9695, 0.7272, 0.5118], ["O", 0.587, 0.5712, 0.9015], ["O", 0.0075, 0.8471, 0.7701], ["O", 0.5167, 0.2195, 0.8254], ["Sc", 0.7774, 0.2018, 0.9661], ["Sc", 0.4892, 0.7777, 0.2014], ["Sc", 0.2331, 0.0299, 0.2432], ["Sc", 0.2111, 0.7578, 0.147], ["O", 0.1261, 0.7803, 0.9917], ["Sc", 0.7388, 0.8126, 0.117], ["Y", 0.688, 0.4996, 0.0648], ["O", 0.8594, 0.8567, 0.9769], ["Sc", 0.784, 0.5705, 0.3308], ["O", 0.4576, 0.7129, 0.3728], ["Sc", 0.8231, 0.93, 0.7904], ["O", 0.3674, 0.4625, 0.7927], ["O", 0.011, 0.9752, 0.4627], ["Sc", 0.0069, 0.5247, 0.1391], ["Y", 0.1713, 0.059, 0.5542], ["O", 0.8464, 0.1078, 0.8298], ["Sc", 0.4235, 0.1014, 0.4458], ["O", 0.4008, 0.5243, 0.5252], ["O", 0.7433, 0.7788, 0.7044], ["O", 0.4991, 0.7404, 0.6205], ["O", 0.6651, 0.532, 0.6416], ["O", 0.7226, 0.7027, 0.459], ["O", 0.3097, 0.1705, 0.1324], ["Sc", 0.5631, 0.5932, 0.4995], ["O", 0.0704, 0.1203, 0.1971], ["O", 0.2133, 0.2854, 0.8931], ["O", 0.846, 0.9144, 0.2366], ["Sc", 0.1004, 0.7559, 0.6321], ["Sc", 0.0217, 0.1832, 0.8079], ["Sc", 0.8232, 0.625, 0.6174], ["O", 0.3444, 0.3967, 0.2851], ["Y", 0.1988, 0.9187, 0.8522], ["O", 0.8409, 0.427, 0.2056], ["O", 0.0247, 0.3717, 0.742], ["Sc", 0.1392, 0.2223, 0.0505]]}, "structure_after_r2scan": {"lattice_angstrom": [[10.828, 0.168, 0.223], [0.168, 11.132, 0.243], [0.223, 0.243, 10.887]], "sites_fractional": [["O", 0.6353, 0.9727, 0.8309], ["Sc", 0.9264, 0.257, 0.2378], ["Sc", 0.6841, 0.0879, 0.2473], ["Sc", 0.3408, 0.5623, 0.3282], ["O", 0.2459, 0.1553, 0.3918], ["O", 0.8979, 0.5007, 0.491], ["O", 0.0867, 0.0473, 0.9744], ["Sc", 0.8987, 0.1064, 0.4976], ["Sc", 0.348, 0.7881, 0.4763], ["Y", 0.5593, 0.7777, 0.8287], ["O", 0.0908, 0.3412, 0.1727], ["O", 0.008, 0.1684, 0.6194], ["Sc", 0.1903, 0.4305, 0.7995], ["Sc", 0.0032, 0.3566, 0.5527], ["O", 0.6117, 0.179, 0.0848], ["O", 0.7461, 0.3843, 0.9001], ["O", 0.0013, 0.2605, 0.4011], ["O", 0.3239, 0.9484, 0.3986], ["Sc", 0.3442, 0.6383, 0.6948], ["O", 0.2309, 0.8232, 0.6299], ["Sc", 0.0673, 0.5914, 0.4126], ["Sc", 0.6503, 0.312, 0.4266], ["O", 0.5775, 0.9537, 0.1997], ["O", 0.1769, 0.0546, 0.7485], ["O", 0.8364, 0.1308, 0.1326], ["Y", 0.3839, 0.5639, 0.9826], ["O", 0.3923, 0.12, 0.6096], ["Y", 0.5176, 0.0295, 0.9982], ["O", 0.1747, 0.5875, 0.6963], ["Sc", 0.9666, 0.9927, 0.112], ["O", 0.5838, 0.0082, 0.4839], ["O", 0.6345, 0.4839, 0.3822], ["Sc", 0.1863, 0.3187, 0.3324], ["O", 0.7829, 0.0067, 0.613], ["O", 0.565, 0.8221, 0.0252], ["O", 0.7815, 0.1908, 0.3683], ["O", 0.36, 0.6544, 0.1557], ["Sc", 0.6672, 0.8585, 0.5503], ["O", 0.6975, 0.6609, 0.1876], ["O", 0.2141, 0.7085, 0.3819], ["O", 0.1585, 0.5525, 0.2403], ["Y", 0.5993, 0.1076, 0.6711], ["Sc", 0.9494, 0.838, 0.3625], ["O", 0.9528, 0.6667, 0.2793], ["Y", 0.5798, 0.404, 0.7796], ["O", 0.1504, 0.4324, 0.472], ["Sc", 0.454, 0.2794, 0.1684], ["O", 0.3574, 0.7272, 0.8548], ["O", 0.9625, 0.2785, 0.9695], ["Sc", 0.9519, 0.7243, 0.9302], ["O", 0.0755, 0.8892, 0.231], ["O", 0.5038, 0.4215, 0.067], ["Sc", 0.9263, 0.4485, 0.8757], ["O", 0.6427, 0.2874, 0.6051], ["O", 0.3728, 0.9923, 0.8808], ["O", 0.1163, 0.4861, 0.9534], ["O", 0.3047, 0.8917, 0.1436], ["O", 0.8843, 0.5705, 0.0093], ["O", 0.5391, 0.2093, 0.3261], ["Sc", 0.3363, 0.1438, 0.7878], ["O", 0.9307, 0.6148, 0.7685], ["O", 0.9763, 0.7227, 0.5207], ["O", 0.5779, 0.5929, 0.9089], ["O", 0.0047, 0.8508, 0.7932], ["O", 0.5089, 0.2075, 0.8263], ["Sc", 0.7852, 0.2122, 0.9719], ["Sc", 0.4598, 0.8032, 0.1878], ["Sc", 0.2212, 0.025, 0.2467], ["Sc", 0.1822, 0.7445, 0.1819], ["O", 0.1089, 0.7449, 0.0141], ["Sc", 0.7218, 0.8295, 0.1362], ["Y", 0.6855, 0.5127, 0.06], ["O", 0.848, 0.8652, 0.9987], ["Sc", 0.7952, 0.5725, 0.3255], ["O", 0.4749, 0.7166, 0.353], ["Sc", 0.8212, 0.9402, 0.7891], ["O", 0.377, 0.4762, 0.7961], ["O", 0.0147, 0.9744, 0.4597], ["Sc", 0.0266, 0.5074, 0.1277], ["Y", 0.1769, 0.0286, 0.5568], ["O", 0.8532, 0.11, 0.8405], ["Sc", 0.4294, 0.0937, 0.4324], ["O", 0.3851, 0.5792, 0.5221], ["O", 0.742, 0.785, 0.7099], ["O", 0.503, 0.77, 0.6102], ["O", 0.6536, 0.5436, 0.6493], ["O", 0.7313, 0.7125, 0.4609], ["O", 0.3161, 0.1636, 0.1272], ["Sc", 0.5661, 0.6121, 0.4965], ["O", 0.065, 0.119, 0.1982], ["O", 0.2105, 0.2554, 0.8674], ["O", 0.8191, 0.9245, 0.2617], ["Sc", 0.0693, 0.7333, 0.6685], ["Sc", 0.0336, 0.1711, 0.8074], ["Sc", 0.8168, 0.6272, 0.6219], ["O", 0.3546, 0.3879, 0.2876], ["Y", 0.2042, 0.8936, 0.8809], ["O", 0.8492, 0.4304, 0.2121], ["O", 0.0264, 0.3659, 0.7383], ["Sc", 0.1434, 0.2144, 0.0457]]}, "run_times": ["r²SCAN and HSE06 on the channel's crystal in our DFT code (8 atoms): 279 s on 16 vCPUs (AMD EPYC).", "melt and quench of the insulator on the channel with PET-MAD, 10 runs (250 atoms): 659 to 1,429 s each on 16 vCPUs (AMD EPYC, Intel Xeon).", "r²SCAN relaxation of the stack in our DFT code, 10 runs (250 atoms): 231 to 443 s each on 16 vCPUs (AMD EPYC, Intel Xeon).", "melt, quench and vibrations of the glass with PET-MAD, on its energy's gradient, 6 runs (100 atoms): 3,482 to 4,461 s each on 4 vCPUs (AMD EPYC).", "r²SCAN relaxation of the glass in our DFT code, 6 runs (100 atoms): 92 to 617 s each on 16 vCPUs (AMD EPYC, Intel Xeon).", "levels of the glass in our DFT code, once with HSE06 and twice with dielectric-dependent PBE0, 6 runs (100 atoms): 216 to 330 s each on 16 vCPUs (AMD EPYC, Intel Xeon)."]}